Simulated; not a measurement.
{"formula": "Hf3SiO8", "space_group": "P-43m", "property": "dielectric response", "method": {"name": "r²SCAN perturbation theory, at 0 K", "program": "dft", "known_error": "In our tests against measurements, in r²SCAN, electronic permittivities under 5, in transition metals' compounds, were typically 10% off (4 crystals), and static ones under 20 were 4% off (85, mostly measured at room temperature)."}, "notes": ["The indices and the reflectance, at normal incidence, hold well below the gap and above the vibrations, and the polarisability is by Clausius and Mossotti's relation.", "Tensors have x along a and y in the plane of a and b, and a Born tensor is that of the atom at its site's listed position, with a row for each direction of the field. An element's sites are numbered in the structure's order.", "The listed frequencies are harmonic, at Γ and transverse, with each degenerate set given once. Stability away from Γ wasn't calculated.", "The static permittivity is for a cell that keeps its shape, so it leaves out any part from a piezoelectric strain.", "The values leave out spin–orbit coupling.", "The remaining notes are on the crystal's structure and ground state.", "The gap in r²SCAN is typically 20 to 30% too narrow, by our tests."], "structure": {"cell": {"a": 4.998}, "sites": [["Hf", "3c", 0, 0.5, 0.5], ["Si", "1a", 0, 0, 0], ["O", "4e", 0.193, 0.193, 0.193], ["O", "4e", 0.6957, 0.6957, 0.6957]], "relaxed_in": "r²SCAN", "starting_structure": "a calculated one from the Alexandria database"}, "values": {"static_permittivity": 18.3, "electronic_permittivity": 4.41, "ionic_permittivity": 13.9, "refractive_index": 2.1, "principal_refractive_indices": [2.1, 2.1, 2.1], "birefringence": 0.0, "reflectance_below_the_gap": 0.126, "electronic_polarisability_Å3_per_formula_unit": 15.9, "static_permittivity_tensor": [[18.3, 0, 0], [0, 18.3, 0], [0, 0, 18.3]], "electronic_permittivity_tensor": [[4.41, 0, 0], [0, 4.41, 0], [0, 0, 4.41]], "born_charges_e": [{"site": "Hf", "mean": 5.17, "tensor": [[6.39, 0, 0], [0, 4.56, 0], [0, 0, 4.56]]}, {"site": "Si", "mean": 3.81}, {"site": "O1", "mean": -2.27, "tensor": [[-2.27, -0.17, -0.17], [-0.17, -2.27, -0.17], [-0.17, -0.17, -2.27]]}, {"site": "O2", "mean": -2.57, "tensor": [[-2.57, 0.55, 0.55], [0.55, -2.57, 0.55], [0.55, 0.55, -2.57]]}], "infrared_active_frequencies_cm-1": [199, 257, 319, 547, 580, 829], "permittivity_that_each_adds": [6.22, 4.94, 0.04, 0.01, 2.44, 0.3], "other_optical_frequencies_cm-1": [85, 290, 340, 470, 566, 719, 799], "highest_polar_longitudinal_frequency_cm-1": 894}, "ground_state": {"method": "r²SCAN", "program": "dft", "energy_above_hull_meV_per_atom": 69, "magnetic_order": "none"}, "notes_on_the_results": {"notes": ["Of the 13.9 that the ions add to the mean permittivity, 6.22 comes from the vibration at 199 cm⁻¹ (kinetic energy 57% Hf and 35% O), 4.94 from that at 257 cm⁻¹ (58% Hf and 41% O) and 2.44 from that at 580 cm⁻¹ (81% O and 16% Si). The polar vibrations' mean frequency, weighted by what each adds and taken over inverse squares, is 241 cm⁻¹.", "The lowest optical vibration's kinetic energy is 87% Hf and 13% O, and the highest one's 67% O and 32% Si."]}, "run_times": {"this_property": ["r²SCAN DFPT Γ-point phonons, permittivity and Born charges with their ground state (12 atoms, 5×5×5 k-mesh, 5×5×5 k-mesh for the density and further k-points of its own for the field's response): 63 s on 4 vCPUs (Intel Xeon 6975P-C)."]}}